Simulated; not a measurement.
{"formula": "Eu2Au2Sn5", "space_group": "P2_1/m", "property": "relaxed structure and formation energy", "method": {"name": "r²SCAN", "program": "our DFT code", "known_error": "On alloys and other crystals with few anions or none in our tests, it missed measured formation enthalpies by 0.05 eV per atom and volumes by 1.5% on average. Its competing phases and elements may have used any of our builds. Put on one zero, their energies agreed within 0.13 meV per atom in nine of ten, but about one magnetic run in fifty ended in another state."}, "notes": ["A learned potential took the relaxation's first steps, and DFT finished it. No distortion of lower symmetry was looked for, except any that an order of spins or orbitals brings, so the crystal may be unstable against one.", "The values with spin–orbit coupling rest on a further run, with no atom moved and the spins started along c. All the others leave it out. In our tests on six compounds, our DFT code and VASP differed by 0.01 eV per atom on average in the coupling's effect on the formation energy.", "The hull is built from a list of measured and predicted phases of these elements, in the same method. Most of those were relaxed by a learned potential and then loosely by DFT, which in a few left the potential's cell as it was.", "In our tests the cohesive energies of 22 transition metals missed by 0.4 eV per atom on average, and a compound carries its elements' errors in proportion.", "The states at the Fermi level are averaged over about 0.1 eV.", "A label such as Eu1 counts that element's sites, in the structure's order.", "Our list of phases has no other structure of this formula, so none was compared.", "So a metal's formation energy can be about 0.1 eV too high for each Sn atom, as our fit to measured intermetallics also finds, with a wide scatter. That changes its energy above the hull only where elemental Sn is a competing phase.", "r²SCAN can choose the wrong magnetic order in a metal."], "caution": "Some of these results are doubtful; see the notes after them.", "structure": {"cell": {"a": 9.506, "b": 4.602, "c": 10.451, "beta": 91.64}, "sites": [["Eu", "2e", 0.0988, 0.25, 0.2522], ["Eu", "2e", 0.6369, 0.25, 0.2539], ["Au", "2e", 0.1498, 0.25, 0.8745], ["Au", "2e", 0.8229, 0.25, 0.5274], ["Sn", "2e", 0.1068, 0.25, 0.6155], ["Sn", "2e", 0.3825, 0.25, 0.4846], ["Sn", "2e", 0.3969, 0.25, 0.0205], ["Sn", "2e", 0.6315, 0.25, 0.74], ["Sn", "2e", 0.8681, 0.25, 0.9767]], "relaxed_in": "r²SCAN", "before_relaxation": {"source": "a measured one from the Crystallography Open Database", "space_group": "P2_1/m", "cell": {"a": 9.286, "b": 4.658, "c": 10.429, "beta": 92.28}, "sites": [["Eu", "2e", 0.0963, 0.25, 0.2532], ["Eu", "2e", 0.6411, 0.25, 0.2526], ["Au", "2e", 0.1439, 0.25, 0.8733], ["Au", "2e", 0.8224, 0.25, 0.527], ["Sn", "2e", 0.1067, 0.25, 0.6129], ["Sn", "2e", 0.3826, 0.25, 0.4828], ["Sn", "2e", 0.3925, 0.25, 0.0202], ["Sn", "2e", 0.6307, 0.25, 0.7416], ["Sn", "2e", 0.8654, 0.25, 0.9781]]}}, "values": {"formation_energy_eV_per_atom": -0.536, "energy_above_hull_meV_per_atom": 22, "cohesive_energy_eV_per_atom": 3.59, "band_gap_eV": 0.0, "states_at_fermi_level_per_eV_per_atom": 0.45, "unenhanced_sommerfeld_coefficient_mJ_per_K2_per_mol_of_atoms": 1.06, "density_g_per_cm3": 9.38, "volume_Å3_per_atom": 25.39, "magnetic_order": "antiferromagnetic", "kind_of_order_is_decided_in_this_method": false, "net_moment_μB_per_formula_unit": 0.0, "formation_energy_with_spin_orbit_eV_per_atom": -0.546, "band_gap_with_spin_orbit_eV": 0.0, "states_at_fermi_level_with_spin_orbit_per_eV_per_atom": 0.55, "dimensions_of_bonding": 3, "is_polar": false, "nearest_neighbours_Å": {"Au–Sn": 2.73, "Sn–Sn": 2.99, "Eu–Sn": 3.29, "Eu–Au": 3.32}, "neighbours": {"Eu1": "4 Au (2 at 3.33 and 2 at 3.53 Å) and 10 Sn at 3.34 to 3.80 Å", "Eu2": "11 Sn at 3.29 to 3.69 Å and 3 Au (1 at 3.32 and 2 at 3.37 Å)", "Au1": "5 Sn at 2.73 to 2.91 Å and 4 Eu (2 at 3.37 and 2 at 3.53 Å)", "Au2": "6 Sn (3 at 2.83, 1 at 2.91 and 2 at 3.02 Å) and 3 Eu (1 at 3.32 and 2 at 3.33 Å)", "Sn1": "4 Au (1 at 2.73 and 3 at 2.83 Å), 1 Sn at 2.99 Å and 5 Eu (2 at 3.34, 2 at 3.59 and 1 at 3.80 Å)", "Sn2": "6 Sn at 2.99 to 3.52 Å, 2 Au at 3.02 Å and 4 Eu (1 at 3.46 and 3 at 3.58 Å)", "Sn3": "1 Au at 2.76 Å, 7 Sn at 3.06 to 3.73 Å and 4 Eu (1 at 3.29, 2 at 3.68 and 1 at 3.78 Å) [distorted cuboctahedron]", "Sn4": "1 Au at 2.91 Å, 6 Sn at 3.29 to 3.52 Å and 4 Eu at 3.44 Å", "Sn5": "3 Au (2 at 2.78 and 1 at 2.91 Å), 5 Sn (1 at 3.30, 2 at 3.41 and 2 at 3.43 Å) and 4 Eu (2 at 3.34, 1 at 3.57 and 1 at 3.69 Å)"}, "lowest_mixture_of_other_formulas": [{"formula": "EuAuSn", "space_group": "Imm2", "share_of_atoms": 0.667, "formation_energy_eV_per_atom": -0.836}, {"formula": "Sn", "share_of_atoms": 0.333}], "energy_above_that_mixture_meV_per_atom": 22}, "measured": ["Measured at an unlisted temperature: a = 9.286 Å, b = 4.658 Å, c = 10.429 Å and β = 92.28° (Zeitschrift für Naturforschung B 54, 1155, 1999; COD 7209406). The relaxed volume is 1.4% larger. In the measured cell, the relaxed fractional coordinates put every atom within 0.06 Å of its measured place.", "The measured magnetic order is antiferromagnetic, by magnetic measurements, at low temperature (Kußmann and Rodewald, Zeitschrift für Naturforschung, 1999).", "The measured Néel temperature is 5.8 ± 0.5 K, by magnetic measurements (Kußmann and Rodewald, Zeitschrift für Naturforschung, 1999).", "A real order can be non-collinear, or repeat over a longer distance than any of the few arrangements that are calculated.", "Measured: volume 25.04 Å³/atom (diffraction)."], "notes_on_the_results": {"notes": ["The formation energy is relative to distorted bcc Eu (antiferromagnetic in r²SCAN), fcc Au and grey Sn.", "The relaxed crystal is itself among the listed phases, one from the Materials Project, and the Materials Project or the COD lists a sample in its space group.", "The magnetic order is undecided, since the lowest states are too close to rank with confidence."]}, "run_times": {"relaxation_and_ground_state": ["Our DFT code, r²SCAN single point (18 atoms, 24 k-points, spin-polarised): 35 s on 4 vCPUs (AMD EPYC).", "Our DFT code, r²SCAN single point, 27 runs (spin-polarised): from 23 s (18 atoms, 108 k-points, light settings) to 2.3 min (36 atoms, 120 k-points) on 16 vCPUs (AMD EPYC), summing to 26 min.", "Our DFT code, r²SCAN relaxation (18 atoms, 84 k-points, spin-polarised, 7 steps): 67 s on 16 vCPUs (AMD EPYC).", "Our DFT code, r²SCAN single point with band energies (36 atoms, 120 k-points, bands at 179 k-points, spin-polarised): 6.1 min on 16 vCPUs (AMD EPYC).", "Our DFT code, r²SCAN single point with density of states (36 atoms, 30 k-points, 240-point k-mesh for the density of states, spin-polarised): 2.9 min on 16 vCPUs (AMD EPYC).", "Our DFT code, r²SCAN+SOC single point with density of states (36 atoms, 30 k-points, 240-point k-mesh for the density of states): 13 min on 16 vCPUs (AMD EPYC).", "Together these used 13 vCPU-hours."]}}